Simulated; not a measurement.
{"formula": "SrCuScS3", "space_group": "Cmcm", "property": "Seebeck coefficient against doping and temperature", "of": {"carriers": "electrons"}, "method": {"name": "Boltzmann equation at a constant relaxation time, on r²SCAN's bands with spin–orbit coupling", "program": "The DFT code and BoltzTraP2 26.3.1", "known_error": "In our only tests with gaps over 1 eV in r²SCAN, on three oxides and TiCoSb, whose gaps reach 2.2 eV, it fell short of all 14 measured coefficients, typically by a third. Our checks add no k-points between the lines that a note describes, so a value can occasionally be off by several times what they show, above all where many bands cross near an edge, as in a supercell."}, "notes": ["Each mass is that of one parabolic band with as many electrons and the same conductivity or Seebeck coefficient.", "The values without an axis are for grains of all orientations side by side.", "While one sign of carrier conducts, the coefficient depends on how the relaxation time changes with energy, and not on its length. The second set of values has scattering in proportion to the density of states, which in doped crystals missed measurements by more, nearly always falling short, and sometimes had the wrong sign.", "The highest power factor is sought among the dopings of 10¹⁷ to 10²¹ per cm³ that give the coefficient the carriers' own sign, and leave the Fermi level within 0.5 eV of the gap.", "Doping only moves the Fermi level in the static crystal's bands, which is crude at 10²¹ per cm³. Phonon drag and polarons are left out, and whether the crystal can be so doped or so heated isn't calculated.", "The remaining notes are on the crystal's structure and ground state.", "r²SCAN puts Cu's and Ag's filled d levels too high, so such a compound's gap is typically 0.6 to 1.1 eV too narrow, and can close."], "caution": "Some of these results are doubtful; see the notes after them.", "values": {"net_doping_per_cm3": [1e+18, 1e+19, 1e+20, 1e+21], "seebeck_coefficient_microvolt_per_K": {"300 K": [-476, -282, -114, -36], "600 K": [-574, -377, -192, -68], "900 K": [-622, -437, -247, -97]}, "seebeck_coefficient_with_scattering_by_density_of_states_microvolt_per_K": {"300 K": [-426, -233, -75, -6], "600 K": [-514, -318, -135, -22], "900 K": [-560, -370, -180, -41]}, "seebeck_coefficient_by_axis_microvolt_per_K": {"a": {"300 K": [-480, -285, -118, -43], "600 K": [-582, -385, -201, -80], "900 K": [-636, -450, -260, -110]}, "b": {"300 K": [-474, -279, -109, -11], "600 K": [-561, -364, -176, -28], "900 K": [-601, -410, -216, -47]}, "c": {"300 K": [-469, -274, -107, -28], "600 K": [-563, -366, -181, -51], "900 K": [-594, -421, -230, -75]}}, "conductivity_over_relaxation_time_1e18_per_ohm_m_s": {"300 K": [0.035, 0.35, 3.4, 27], "600 K": [0.033, 0.33, 3.2, 26], "900 K": [0.031, 0.31, 3.0, 25]}, "conductivity_over_relaxation_time_by_axis_1e18_per_ohm_m_s": {"a": {"300 K": [0.06, 0.6, 6.0, 56], "600 K": [0.059, 0.59, 5.9, 55], "900 K": [0.059, 0.58, 5.7, 54]}, "b": {"300 K": [0.024, 0.24, 2.3, 12], "600 K": [0.022, 0.22, 2.0, 11], "900 K": [0.019, 0.18, 1.7, 9.9]}, "c": {"300 K": [0.02, 0.2, 1.8, 12], "600 K": [0.018, 0.18, 1.7, 11], "900 K": [0.016, 0.16, 1.5, 10]}}, "undoped_seebeck_coefficient_microvolt_per_K": {"600 K": -98, "900 K": -106}, "undoped_seebeck_coefficient_with_scattering_by_density_of_states_microvolt_per_K": {"600 K": -331, "900 K": -318}, "undoped_seebeck_coefficient_by_axis_microvolt_per_K": {"a": {"600 K": -110, "900 K": -171}, "b": {"600 K": -491, "900 K": -338}, "c": {"600 K": 217, "900 K": 210}}, "undoped_conductivity_over_relaxation_time_1e18_per_ohm_m_s": {"600 K": 6.5e-05, "900 K": 0.0052}, "undoped_conductivity_over_relaxation_time_by_axis_1e18_per_ohm_m_s": {"a": {"600 K": 0.00012, "900 K": 0.0094}, "b": {"600 K": 3.3e-05, "900 K": 0.0025}, "c": {"600 K": 4.5e-05, "900 K": 0.0038}}, "undoped_carriers_of_each_sign_per_cm3": {"600 K": 1100000000000000.0, "900 K": 9.9e+16}, "fermi_level_above_the_conduction_band_bottom_eV": {"300 K": [-0.08, -0.01, 0.08, 0.33], "600 K": [-0.21, -0.09, 0.05, 0.32], "900 K": [-0.37, -0.19, 0.0, 0.3]}, "conductivity_mass_in_electron_masses": {"300 K": [0.8, 0.81, 0.84, 1.1], "600 K": [0.85, 0.86, 0.88, 1.1], "900 K": [0.92, 0.92, 0.94, 1.1]}, "seebeck_mass_in_electron_masses": {"300 K": [0.88, 0.88, 0.91, 1.2], "600 K": [0.93, 0.94, 0.97, 1.2], "900 K": [1.0, 1.0, 1.0, 1.2]}, "highest_power_factor_over_relaxation_time_1e10_W_per_m_K2_s": {"300 K": 4.4, "600 K": 13, "900 K": 25}, "doping_at_that_power_factor_per_cm3": {"300 K": 9e+19, "600 K": 3e+20, "900 K": 5e+20}, "seebeck_coefficient_at_that_power_factor_microvolt_per_K": {"300 K": -123, "600 K": -116, "900 K": -132}, "gap_of_these_bands_eV": 1.15}, "structure": {"cell": {"a": 3.827, "b": 12.906, "c": 9.744}, "sites": [["Sr", "4c", 0, 0.2522, 0.25], ["Cu", "4c", 0, 0.5292, 0.25], ["Sc", "4a", 0, 0, 0], ["S", "4c", 0, 0.9275, 0.25], ["S", "8f", 0, 0.3679, 0.5587]], "relaxed_in": "r²SCAN", "starting_structure": "a calculated one, made by putting other elements into a structure from the Materials Project or the Crystallography Open Database and relaxing it with the learned potential PET-OMat"}, "ground_state": {"method": "r²SCAN", "program": "dft", "energy_above_hull_meV_per_atom": 0, "magnetic_order": "none"}, "notes_on_the_results": {"notes": ["The undoped crystal's own electrons and holes change the coefficient by 10 μV/K or more up to 10¹⁸ per cm³ at 900 K, and the second set's often at heavier doping and lower temperature too. Those values hang on the gap, and on giving electrons and holes the same relaxation time. r²SCAN usually makes a gap too narrow. HSE06 gives these bands a gap of 1.88 eV.", "The bands have a gap of 1.15 eV, against a gap of 1.16 eV without spin–orbit coupling.", "Within 0.3 eV of their bottom, the conduction bands have minima at the zone-boundary point k = (0, 1, 0) (one valley). Here k is in the reciprocal axes of the conventional cell. Valleys with a barrier of under 15 meV between them count as one. Where two bands cross, the interpolation can make the crossing look like a valley.", "The sums count the calculated bands' states within 1.2 eV of the band edges, with BoltzTraP2's limit on the Fermi function's argument (fd._FD_XMAX) set to 60. For the second set, our script finds the mean squared velocity at each energy in bins of 0.005 meV, on up to eight randomly shifted k-meshes.", "BoltzTraP2 interpolated the bands from 729 k-points that symmetry leaves distinct, and misses further points near the edges by about 1 meV. The crystal's lattice planes lie up to 9.7 Å apart, so each k-point near a band edge was put on a line of 16 across the zone, at right angles to those planes. As a check, the sums were repeated with lines of half as many, and with a Fourier series that is smoother from one line to the next, each time with other random shifts. That changes the given tables of Seebeck coefficients and conductivities by 3% or less, with a coefficient's size taken as at least 86 μV/K and at most 500.", "The undoped values hang on the gap, and the coefficient above all on the assumption that electrons and holes have the same relaxation time. At 600 and 900 K they hold only for a perfect crystal, since a real one's defects can outnumber so few carriers. At 300 K so few carriers cross the gap that they aren't given."]}, "run_times": {"this_property": ["r²SCAN+SOC single point with band energies, 3 runs (12 atoms, 48 k-points): from 14 s (bands at 42 k-points) to 24 s (bands at 92 k-points) on 16 vCPUs (AMD EPYC), summing to 53 s.", "r²SCAN+SOC single point with band energies, 3 runs (12 atoms, 48 k-points): from 50 s (bands at 191 k-points) to 2.0 min (bands at 192 k-points) on 16 vCPUs (Intel Xeon), summing to 4.4 min.", "BoltzTraP2, band interpolation and Boltzmann transport, 3 runs (12 atoms, 11 bands): from 8 s to 16 s (both of those: 729 irreducible k-points) on 4 vCPUs (AMD EPYC), summing to 33 s.", "BoltzTraP2, band interpolation and search for valleys (12 atoms, 11 bands, 161 irreducible k-points): 3 s on 4 vCPUs (AMD EPYC).", "Together these used 86 vCPU-minutes."]}}